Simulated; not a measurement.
{"formula": "Ba2PdHfO6", "space_group": "Fm-3m", "property": "band gap under pressure", "method": {"name": "r²SCAN, from cells of slightly less and more volume with the shape and atoms relaxed, at 0 K", "program": "dft", "known_error": "In our tests of r²SCAN on nine mostly stiff crystals without moments, the gap's dE/d ln V was on average 1.0 eV from the measured one and its dE/dP 7 meV per GPa, though a soft crystal's error per GPa can be many times that."}, "notes": ["The slopes leave out spin–orbit coupling, which can change them.", "The remaining notes are on the crystal's structure and ground state.", "In our tests on compounds of Rh, Ir, Pd, Pt or Au with oxygen or a halogen, the gap in r²SCAN was typically 30 to 50% narrower than HSE06's, which may itself be too wide."], "values": {"gap_slope_with_pressure_meV_per_GPa": 26.2, "gap_slope_with_log_volume_eV": -4.4, "least_direct_gap_slope_with_log_volume_eV": -4.4, "hydrostatic_bulk_modulus_GPa": 168}, "structure": {"cell": {"a": 8.168}, "sites": [["Ba", "8c", 0.25, 0.25, 0.25], ["Pd", "4a", 0, 0, 0], ["Hf", "4b", 0.5, 0.5, 0.5], ["O", "24e", 0.2469, 0, 0]], "relaxed_in": "r²SCAN", "starting_structure": "a calculated one from the Alexandria database"}, "ground_state": {"method": "r²SCAN", "program": "dft", "energy_above_hull_meV_per_atom": 25, "band_gap_eV": 1.53, "band_gap_with_spin_orbit_eV": 1.48, "magnetic_order": "none"}, "notes_on_the_results": {"notes": ["With 2% less and more volume (steps of 0.02 in ln V), and the shape and atoms relaxed, the pressure changes by +3.52 and −3.20 GPa, which is a bulk modulus of 168 GPa.", "The r²SCAN gap changes by +88 meV when squeezed and by −88 meV when stretched, so dE/d ln V is −4.40 eV and dE/dP is 26.2 meV per GPa.", "The gap stays direct, so the least direct gap has nearly the same slope."]}, "run_times": {"this_property": ["r²SCAN relaxation in a fixed cell, 3 runs (10 atoms, 7×7×7 k-mesh): from 10 s (2 steps) to 13 s (3 steps) on 4 vCPUs (Intel Xeon), summing to 35 s.", "r²SCAN single point with band energies, 3 runs (10 atoms, 4×4×4 k-mesh, bands at 23 k-points): 7 s each on 4 vCPUs (Intel Xeon), summing to 21 s.", "Together these used 3.7 vCPU-minutes."]}}